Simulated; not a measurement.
{"formula": "CoRh9Ir2", "space_group": "P4/mmm", "property": "altermagnetism and spin splitting", "method": {"name": "r²SCAN", "program": "dft", "known_error": "Its classing of a given order agreed with a second analysis for all 137 antiferromagnets in our tests, so it is as sure as the calculated order and structure."}, "notes": ["The values leave out spin–orbit coupling.", "The remaining notes are on the crystal's structure and ground state.", "r²SCAN puts the magnetic metals Cr, Fe and Co too low in energy beside many of their compounds, so one that has been made can seem unstable, most of all where that element is among its competing phases.", "r²SCAN can give a metal moments that are too large, or that the real one lacks, and can choose the wrong order."], "structure": {"cell": {"a": 3.801, "c": 11.325}, "sites": [["Co", "1a", 0, 0, 0], ["Rh", "1c", 0.5, 0.5, 0], ["Rh", "2e", 0, 0.5, 0.5], ["Rh", "2h", 0.5, 0.5, 0.3337], ["Rh", "4i", 0, 0.5, 0.1631], ["Ir", "2g", 0, 0, 0.3297]], "relaxed_in": "r²SCAN", "starting_structure": "a calculated one from the Alexandria database"}, "values": {"is_altermagnet": false, "largest_spin_moment_within_a_sphere_μB": 2.23}, "ground_state": {"method": "r²SCAN", "program": "dft", "energy_above_hull_meV_per_atom": 22, "magnetic_order": "antiferromagnetic"}, "notes_on_the_results": {"notes": ["In the calculated order, spins are parallel out to 10.75 Å, and opposed in all of the Co–Co pairs at 11.33 Å and in none at 11.40 Å. The real crystal's pattern can be another.", "It isn't an altermagnet, since a translation takes one spin's atoms to the other's, which makes the two spins' bands the same at every k-point. None of the orders that were searched is one."]}}